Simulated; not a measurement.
{"formula": "BaPdIn3", "space_group": "Cmcm", "property": "orbital make-up of the electronic states", "method": {"name": "r²SCAN, with Löwdin's projections of the states", "program": "our DFT code", "known_error": "In our tests on 61 crystals, our DFT code and VASP agreed within 0.05 eV on a centre and 1 point on a share nine times in ten, but another choice of orbitals often changes a share by 10 to 60% of itself, and typically moves a centre by 0.1 eV, or by 0.3 for an early metal's d and 0.7 for a metal's p."}, "notes": ["Our DFT code projects the states on free atoms' orbitals, made orthogonal by Löwdin's method, and our own script averages over energy, so counts and shares are approximate.", "A shell's centre is the mean energy of the middle 80% of its filled states, over all its element's atoms, and its marks are the means around their 10% and 90% points. Its count includes its share of the bonds, so a formally empty shell has one too.", "Energies are from the Fermi level, and states are counted down to −12 eV, or −17 for Ba 5p, In 5s and In 5p. A shell may have gaps between its marks, so its centre is a mean and needn't be a level. Weight in a distant band can pull a mark far out, and the centre too.", "Densities of states are of both spins, and are converged to about 5%, except beside narrow peaks and in dips. Those at the Fermi level are averaged over about 0.1 eV, so beside a steep edge they take in its tail.", "The rest of the states lies in shells that aren't named, such as most elements' outer s, or in no orbital, as between the atoms. Most metals' empty p shells aren't projected on, so their neighbours' counts and shares take in part of that weight.", "The empty d shell of Ba is projected on for the shares, and not for the counts.", "The d shell of Ba is wide enough to take in part of the neighbours' states, so its weight at the Fermi level can be too high.", "These states are calculated without spin–orbit coupling, which would split Ba 5p and In 5p."], "values": {"filled_shells": {"Ba 5p": {"electrons_per_atom": 5.9, "centre_eV": -13.63, "lower_mark_eV": -13.7, "upper_mark_eV": -13.1}, "Pd 4d": {"electrons_per_atom": 9.4, "centre_eV": -2.85, "lower_mark_eV": -3.9, "upper_mark_eV": -2.0}, "In 5s": {"electrons_per_atom": 1.2, "centre_eV": -5.27, "lower_mark_eV": -7.9, "upper_mark_eV": -1.6}, "In 5p": {"electrons_per_atom": 2.2, "centre_eV": -2.42, "lower_mark_eV": -7.1, "upper_mark_eV": -0.4}}, "states_at_the_fermi_level_per_eV_per_atom": 0.36, "mean_states_per_eV_per_atom_in_ranges_from_the_fermi_level": {"−1.5 to 0 eV": 0.54, "−0.3 to 0 eV": 0.46, "0 to 0.3 eV": 0.36, "0 to 1.5 eV": 0.37}, "shares_at_the_fermi_level_percent": {"In 5p": 53, "Ba 5d": 22, "Pd 4d": 10, "In 5s": 9, "the rest": 5}, "states_at_the_fermi_level_per_eV_per_atom_of_its_element": {"Ba 5d": 0.4, "Pd 4d": 0.18, "In 5s": 0.052, "In 5p": 0.32}}, "structure": {"cell": {"a": 7.008, "b": 11.506, "c": 6.716}, "sites": [["Ba", "4c", 0, 0.2404, 0.25], ["Pd", "4c", 0, 0.8943, 0.25], ["In", "4c", 0, 0.6604, 0.25], ["In", "8e", 0.2546, 0, 0]], "relaxed_in": "r²SCAN", "starting_structure": "a calculated one from the Alexandria database"}, "ground_state": {"method": "r²SCAN", "program": "our DFT code", "energy_above_hull_meV_per_atom": 2, "magnetic_order": "none"}, "notes_on_the_results": {"notes": ["Within 1.5 eV of the Fermi level the density of states, per eV and atom and averaged over about 0.1 eV, is highest (0.71) at −0.55 eV. It stays above half of that from −1.83 to +0.03 eV, which reaches beyond those 1.5 eV. Within 1.5 eV of the Fermi level it is lowest (0.24) at the upper end of that range."]}, "run_times": {"this_property": ["Our DFT code, r²SCAN single point with density of states, 2 runs (10 atoms, 6×6×6 k-mesh, 1,210-point k-mesh for the density of states): 32 s each on 16 vCPUs (AMD EPYC).", "Of these, the runs added for the analysis of the shells (methods run: r²SCAN) used 8.5 vCPU-minutes.", "Of these, the runs added for the analysis of the Fermi level (methods run: r²SCAN) used 8.5 vCPU-minutes.", "A calculation may also rest on runs that weren't added for it."]}}